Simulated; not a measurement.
{"material": "amorphous Ge₁₉Se₅₁S₃₀", "family": "infrared chalcogenide glasses", "design": {"base": "Se", "second": "Ge", "second_percent": 19, "third": "S", "third_percent": 30, "fourth": null, "fourth_percent": 0}, "nominal_atomic_percent": {"Ge": 19.0, "S": 30.0, "Se": 51.0}, "method": "One cell of this glass, which learned potentials quenched from the melt and DFT then relaxed. One cell's values scatter about the glass's. The melts were cooled under a load, which was chosen to bring six trial glasses near their measured densities. So fast a quench leaves more disorder than a real glass has, and the composition may really crystallise or unmix. VASP then calculated the cells in r²SCAN+rVV10 at one k-point, without spin. A cell counts as relaxed if no force is over 0.15 eV/Å. A learned potential proposes how the ions follow a strain or a field, and directions in which it slides are pinned. That can leave one cell's modulus a fifth too high. The moduli are Voigt's averages, an upper bound. Neighbours are counted within 0.4 Å of the sum of their covalent radii but not across four-membered rings, and their means are over the atoms. The mean bond length averages each kind of bond's median. The formation energy is from the elements' crystals and molecules, whose runs had their own cutoff and k-meshes, with no correction. The electrons' responses are plain r²SCAN's. The spectrum is of independent electrons on a finer mesh, with the empty bands raised by HSE06's shift. Tauc's line is fitted where α is 100,000 to 400,000 per cm. The index is at 1550 nm, from that spectrum alone. The index leaves out the defects' absorption, below the Tauc gap or under 0.25 eV in r²SCAN. A nearly gapless cell's index can be a fifth from the others'.", "check_against_measurements": {"summary": "Against measurements on chalcogenide films and glasses, this method's mean error, and its root-mean-square error in a change, were: density 3% low and 4% (32 cases, and 1 with no value); Young's modulus 14% low and 20% (32 cases); index 7% high and 11% (18 cases); dielectric constant κ 4% high and 24% (8 cases, and 2 with no value); Tauc gap 22% low and 29% (27 cases). Over amorphous materials of all sorts, they were 1% high and 2% for 50 bond lengths, and 1% high and 13% for 53 coordination numbers. Between like materials the Tauc gap did no better than predicting no change. There were too few cases to judge dielectric constant κ. No formation energy or thermal conductivity was compared.", "properties": {"density": {"bar": "met", "least_change_taken_as_resolved": "10%"}, "Young's modulus": {"bar": "missed, with an error in a change of 20%, against a bar of 13% and 44% for predicting no change", "least_change_taken_as_resolved": "22%"}, "refractive index": {"bar": "missed, with an error in a change of 11%, against a bar of 3.5% and 22% for predicting no change", "least_change_taken_as_resolved": "13%"}, "mean bond length": {"bar": "missed, with an error in a change of 2.7% among films, against a bar of 2% and 22% for predicting no change", "least_change_taken_as_resolved": "4%"}, "mean coordination number": {"bar": "missed, with an error in a change of 13% (15% among films), against a bar of 10% and 69% for predicting no change", "least_change_taken_as_resolved": "17%"}}, "failed": {"Tauc gap, between like materials": "an error in a change of 29%, against a bar of 9% and 24% for predicting no change"}}, "atoms_in_the_cell": {"Ge": 19, "S": 30, "Se": 51}, "density_g_per_cm3": 3.526, "youngs_modulus_gpa": 13.142, "mean_coordination": 2.38, "mean_bond_length_angstrom": 2.3, "formation_energy_ev_per_atom": -0.103, "bulk_modulus_gpa": 9.49, "shear_modulus_gpa": 5.177, "failures": [], "structure_from_the_learned_potential": {"cubic_cell_side_angstrom": 14.403, "positions_angstrom": {"Ge": [[4.87, 5.47, 0.414], [0.794, 11.627, 11.464], [9.993, 11.045, 13.292], [10.406, 14.121, 0.334], [13.228, 4.362, 13.242], [2.006, 9.004, 9.365], [7.661, 12.705, 7.287], [6.629, 0.879, 9.667], [14.126, 6.525, 8.24], [2.015, 3.772, 14.032], [12.79, 7.616, 2.216], [5.659, 4.018, 8.616], [13.173, 12.189, 14.209], [8.298, 14.06, 11.77], [5.148, 8.974, 0.899], [4.883, 10.48, 7.651], [13.849, 5.649, 4.953], [1.937, 12.193, 8.209], [12.351, 10.405, 3.105]], "S": [[0.373, 13.615, 7.461], [13.558, 7.406, 6.296], [8.475, 8.752, 11.174], [10.903, 6.104, 9.258], [6.888, 11.015, 8.53], [0.233, 4.848, 11.556], [0.913, 12.279, 13.605], [6.091, 7.222, 14.256], [9.706, 12.052, 0.846], [0.959, 10.208, 7.849], [14.318, 4.282, 8.023], [8.753, 1.251, 10.253], [12.224, 14.082, 13.453], [11.016, 8.986, 2.011], [4.174, 9.512, 9.539], [6.159, 13.711, 11.176], [3.746, 12.278, 6.916], [12.308, 6.388, 13.609], [13.821, 7.32, 0.246], [5.413, 2.618, 10.352], [1.832, 6.856, 8.869], [11.347, 1.093, 5.798], [1.402, 0.566, 1.712], [8.701, 4.458, 0.129], [2.245, 0.457, 5.06], [14.401, 3.508, 0.54], [13.395, 3.856, 6.235], [7.627, 2.348, 2.96], [14.092, 8.99, 3.367], [7.379, 0.349, 2.873]], "Se": [[3.663, 2.342, 0.543], [8.034, 2.708, 5.102], [10.774, 1.019, 2.257], [5.576, 6.535, 11.228], [2.634, 6.046, 14.347], [10.336, 0.834, 7.781], [8.573, 5.738, 6.742], [11.475, 2.831, 12.84], [10.389, 3.009, 5.291], [0.746, 1.437, 3.745], [2.861, 13.419, 2.236], [9.96, 12.951, 7.932], [6.98, 9.917, 2.08], [5.315, 4.842, 2.67], [7.667, 11.932, 5.01], [13.861, 14.216, 9.388], [4.382, 10.49, 13.582], [2.593, 12.742, 10.414], [9.489, 7.421, 8.061], [8.744, 5.99, 3.307], [9.655, 12.216, 11.257], [5.099, 6.291, 8.953], [8.474, 9.247, 13.383], [6.482, 6.672, 3.481], [9.74, 4.431, 12.635], [7.932, 6.645, 11.227], [5.329, 3.46, 13.65], [1.434, 5.658, 3.689], [13.214, 12.407, 2.172], [5.866, 12.273, 14.073], [1.748, 3.255, 11.727], [4.031, 0.375, 3.795], [1.099, 9.262, 11.536], [3.019, 5.955, 5.383], [9.424, 6.385, 1.143], [3.954, 2.932, 7.368], [12.578, 7.352, 9.869], [9.42, 14.003, 3.533], [9.267, 10.22, 5.325], [3.36, 8.503, 2.513], [11.425, 11.128, 5.218], [4.188, 3.912, 5.274], [13.133, 12.242, 10.386], [3.731, 10.046, 4.182], [12.196, 5.561, 3.252], [8.034, 3.945, 8.173], [8.484, 0.768, 13.822], [5.93, 12.016, 1.973], [12.252, 10.287, 13.136], [6.34, 0.287, 7.396], [5.103, 8.937, 5.861]]}}, "structure_relaxed_by_dft": {"cubic_cell_side_angstrom": 14.421, "positions_angstrom": {"Ge": [[4.79, 5.566, 0.25], [0.757, 11.601, 11.261], [10.074, 10.959, 13.363], [10.482, 14.036, 0.36], [13.073, 4.395, 13.433], [1.983, 8.87, 9.232], [7.702, 12.62, 7.329], [6.718, 0.842, 9.686], [13.911, 6.588, 8.438], [1.922, 3.845, 13.982], [12.765, 7.584, 2.41], [5.763, 3.98, 8.528], [13.268, 12.171, 14.094], [8.337, 14.002, 11.845], [5.086, 9.048, 0.98], [4.923, 10.345, 7.547], [13.784, 5.649, 5.151], [1.969, 12.058, 7.994], [12.375, 10.458, 3.05]], "S": [[0.397, 13.446, 7.172], [13.417, 7.428, 6.431], [8.097, 8.982, 11.263], [10.706, 6.705, 9.691], [6.889, 10.887, 8.506], [14.393, 5.025, 11.722], [0.946, 12.376, 13.361], [5.987, 7.366, 14.174], [9.839, 11.96, 0.921], [0.97, 10.073, 7.669], [13.293, 4.417, 8.34], [8.839, 1.186, 10.346], [12.235, 14.048, 13.397], [11.022, 8.986, 2.053], [4.155, 9.378, 9.426], [6.208, 13.689, 11.185], [3.82, 12.139, 6.746], [12.2, 6.443, 13.847], [13.788, 7.271, 0.434], [5.43, 2.567, 10.265], [1.691, 6.685, 8.878], [11.555, 0.788, 5.903], [1.523, 0.523, 1.631], [8.474, 4.683, 0.134], [2.337, 0.537, 4.942], [14.379, 3.52, 0.611], [14.148, 3.908, 6.54], [8.017, 2.583, 3.177], [14.05, 9.014, 3.531], [7.523, 0.636, 2.986]], "Se": [[3.688, 2.43, 0.31], [8.505, 2.795, 5.328], [10.966, 0.903, 2.262], [5.542, 6.413, 11.096], [2.528, 6.132, 14.288], [10.453, 0.581, 7.87], [8.952, 5.657, 6.87], [11.303, 2.88, 13.032], [10.872, 2.836, 5.548], [0.948, 1.561, 3.642], [3.004, 13.483, 2.199], [9.992, 12.738, 8.032], [6.949, 9.9, 2.193], [5.227, 4.752, 2.449], [7.657, 12.054, 4.995], [13.96, 14.124, 9.089], [4.18, 10.781, 14.011], [2.6, 12.636, 10.187], [9.438, 7.602, 8.078], [8.573, 5.979, 3.392], [9.676, 12.135, 11.345], [5.022, 6.211, 8.819], [8.591, 9.125, 13.458], [6.303, 6.601, 3.398], [9.607, 4.531, 12.723], [7.856, 6.814, 11.064], [5.231, 3.636, 13.357], [1.276, 5.638, 3.769], [13.469, 12.32, 2.035], [5.979, 12.312, 14.177], [1.5, 3.437, 11.676], [4.198, 0.466, 3.746], [1.039, 9.23, 11.383], [2.989, 5.988, 5.335], [9.284, 6.49, 1.257], [4.18, 2.83, 7.185], [12.573, 7.82, 9.988], [9.477, 14.034, 3.539], [9.265, 10.337, 5.151], [3.335, 8.353, 2.511], [11.39, 11.333, 5.085], [4.239, 4.004, 5.153], [13.138, 12.229, 10.162], [3.642, 9.909, 4.2], [12.08, 5.552, 3.456], [8.179, 4.048, 8.44], [8.471, 0.593, 13.955], [6.23, 12.143, 2.054], [12.35, 10.231, 13.112], [6.48, 0.238, 7.41], [5.226, 8.856, 5.725]]}}, "run_times": ["melt and quench on a learned NEP in LAMMPS, and an anneal on PET-MAD-S 1.6, 6 runs (100 atoms): 1,187 to 1,352 s each on 4 vCPUs (AMD EPYC).", "r²SCAN+rVV10 relaxation in VASP, 6 runs (100 atoms): 394 to 5,416 s each on 16 vCPUs (AMD EPYC, Intel Xeon).", "r²SCAN response to a field in VASP, with no result: 3,189 s on 16 vCPUs (Intel Xeon).", "r²SCAN+rVV10 elastic constants in VASP, with no result: 811 s on 16 vCPUs (Intel Xeon).", "HSE06 levels in VASP, 3 runs (100 atoms): 159 to 307 s each on 16 vCPUs (AMD EPYC).", "r²SCAN optical spectrum in VASP, 3 runs (100 atoms): 421 to 759 s each on 16 vCPUs (AMD EPYC, Intel Xeon).", "r²SCAN response to a field in VASP, 2 runs (100 atoms): 1,789 to 3,094 s each on 16 vCPUs (AMD EPYC).", "r²SCAN+rVV10 force constants in VASP, 2 runs (100 atoms): 752 to 780 s each on 16 vCPUs (Intel Xeon).", "r²SCAN+rVV10 elastic constants in VASP, 4 runs (100 atoms): 1,086 to 1,413 s each on 16 vCPUs (AMD EPYC, Intel Xeon)."]}